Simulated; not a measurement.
{"step": "CH3N* → CH3* + N*", "face": "TiSi(210)", "about": "Part of a network of reactions for the thermal atomic layer deposition of TiSi on itself. The slab was cut from the crystal at rev-vdW-DF2's lattice (a = 6.520, b = 3.632, c = 4.994 Å), and is 8.2 Å thick, with its lowest 56% of atoms held and Si outermost. In rev-vdW-DF2 it had the lowest surface energy of 38 endings of 9 low-index faces that aren't polar, each in its smallest cell, at chemical potentials midway between those of the film's equilibria with its two neighbouring solids. In rev-vdW-DF2's tests of this slab with Cl, CO and an adatom, a finer k-mesh than the energies' moved an energy of adsorption by up to 0.005 eV (0.3%), a wider cell (where the site was the same) by 0.006 eV (0.4%), and more held layers by 0.03 eV (1.6%), where the percentages are of those energies' mean size.", "method": "Plane-wave PAW DFT in our DFT code. rev-vdW-DF2 made the structures and vibrations, from starts that learned potentials proposed, and r²SCAN+rVV10, optB88-vdW and RPBE are single points on those structures. optB88-vdW is close kin to rev-vdW-DF2, so their agreement shows little, and RPBE has no dispersion, so it binds large fragments too weakly. A star marks what is adsorbed. Each fragment is alone in its cell on a clean face, where a film that grows is crowded and rough. Energies are electronic, with no zero-point energy unless they say so. The slab is Ti32Si32, with its lowest 36 atoms held, in a cell of 0.97 nm² by 25 Å, with a dipole correction. Its k-mesh is 2×2 shifted for structures and 3×3 shifted for energies, which are extrapolated from a Gaussian smearing of 0.2 eV. Each energy had a search for lower electronic states. rev-vdW-DF2's also tested for a magnet, and the other methods have spin only where it found one. Wavenumbers are with the slab held still, so by the reduced mass the stretch of a bond to one of its atoms is too low, by up to about half where that atom is much the lighter. Reactants and products are each at their lowest found, and apart, from runs that aren't among those timed here. Atoms count as bonded within 1.22 times the sum of their covalent radii plus 0.1 Å, and hollows of different stacking aren't told apart.", "search": "The learned potential PET-MAD began 18 scans and 40 guesses with the bonds half made, and refined the lowest, which it also tried at 24 other places. Another learned potential climbed from 32 copies of the lowest tops. DFT tried 4 of the lowest paths, and a lower one may exist. Moves between sites and conformers are taken to be faster than the step. One calculator jumped between all these structures, which is the likely cause of any warning on its trajectory's energy.", "known_errors": ["Against 15 barriers of small molecules on Ru, Rh, Ir and NiAl, derived from measurements (three are those of functionals that match molecular beams, one of them RPBE), the mean absolute error was 0.41 eV (46% of the mean size) in rev-vdW-DF2, 0.50 (55%) in r²SCAN+rVV10, 0.35 (39%) in optB88-vdW and 0.16 (18%) in RPBE. On average rev-vdW-DF2 put the 7 from the gas 0.56 eV (77%) too low, the 5 splittings on the surface 0.29 eV (31%) too low and the 3 recombinations 0.28 eV (22%) too high. In rev-vdW-DF2, 29 differences between them of over 0.2 eV (0.87 on average) were 58% off, and 86% had the right sign. So rev-vdW-DF2 missed our pass mark (0.2 eV and 25%, with differences under 50% off and 85% right in sign). RPBE met it. Trends between faces are barely tested. No measured case had a halogen, a precursor or a large ligand, or was on Mo or a silicide.", "A random 162 steps were searched again on PET-MAD alone, about three times as hard and from another seed. In rev-vdW-DF2 its top was over 0.1 eV lower (about 14% of a typical barrier) in 24, and that much higher in 11. Only 10 of the lower ones were converged saddles that lead to the products, and those were at most 0.5 eV lower.", "As a test of the program alone, VASP made r²SCAN+rVV10 single points on the same structures for 1099 steps of smaller fragments without spin. Its barriers differed from our DFT code's by a mean 0.004 eV (0.6% of their mean size), and by at most 0.03."], "outcome": "The top is a saddle that was converged on DFT's forces, with a negative curvature along its mode. DFT relaxations from its two sides gave the structures before and after it. Those could stop at 0.05 eV/Å, so either may be a shelf and no true minimum.", "top_above_the_reactants_eV": {"rev-vdW-DF2": 1.69, "r²SCAN+rVV10": 1.81, "optB88-vdW": 1.65, "RPBE": 1.75, "range": "0.16 eV, 9% of their mean size (0.16 eV without RPBE)"}, "reaction_energy_eV": {"rev-vdW-DF2": 0.15, "r²SCAN+rVV10": 0.12, "optB88-vdW": 0.17, "RPBE": 0.31, "range": "0.19 eV, 101% of their mean size (0.05 eV without RPBE)", "signs": "agree"}, "rates": {"about": "By transition-state theory, at kT/h over the highest in free energy of the top and the two sides, with no tunnelling, diffusion or count of equivalent paths. Where two fragments meet, a constant is per site, and is to be multiplied by both coverages. The adsorbate's atoms vibrate harmonically on a rigid slab, with imaginary modes and those under 50 cm⁻¹ raised to that, which understates the entropy of what is loosely bound.", "°C": [200, 300, 400], "forward": {"rev-vdW-DF2_zero_point_change_to_the_top_eV": -0.12, "rev-vdW-DF2_prefactor_over_the_top_at_300_°C_per_s": "1.1e+13", "log10_rate_constant_per_s": {"rev-vdW-DF2": [-3.7, -0.7, 1.4], "r²SCAN+rVV10": [-5.0, -1.8, 0.5], "optB88-vdW": [-3.3, -0.4, 1.7], "RPBE": [-4.4, -1.3, 1.0], "range": [1.7, 1.4, 1.2], "range_without_RPBE": [1.7, 1.4, 1.2]}}, "backward": {"rev-vdW-DF2_zero_point_change_to_the_top_eV": -0.04, "rev-vdW-DF2_prefactor_over_the_top_at_300_°C_per_s": "4.0e+13", "log10_rate_constant_per_s": {"rev-vdW-DF2": [-2.5, 0.4, 2.5], "r²SCAN+rVV10": [-4.1, -1.0, 1.3], "optB88-vdW": [-1.9, 0.9, 2.9], "RPBE": [-1.4, 1.3, 3.2], "range": [2.7, 2.3, 1.9], "range_without_RPBE": [2.2, 1.9, 1.6]}}}, "in_rev-vdW-DF2": {"apart": {"CH3N*": "N to 1 Si and 2 Ti", "CH3*": "C to 1 Si and 2 Ti; H to 1 Ti", "N*": "N to 1 Si and 2 Ti"}, "along_the_path": {"before": {"eV_against_the_top_on_the_structures_mesh": -1.68, "parting_C1–N5_Å": 1.47, "bonded": "N to 1 Si and 2 Ti"}, "top": {"eV_against_the_top_on_the_structures_mesh": 0.0, "parting_C1–N5_Å": 2.15, "bonded": "C to 1 Ti; N to 1 Si and 2 Ti"}, "after": {"eV_against_the_top_on_the_structures_mesh": -1.4, "parting_C1–N5_Å": 3.53, "bonded": "C to 1 Si and 1 Ti; H to 1 Ti; N to 1 Si and 2 Ti"}}, "at_the_top": {"bonds_to_the_slab_Å": {"C1–Ti(s)": [2.43], "N5–Si(s)": [1.77], "N5–Ti(s)": [1.9, 2.02]}, "own_bonds_Å": {"C1–H2": 1.09, "C1–H3": 1.1, "C1–H4": 1.09}, "bader_charge_e": -1.63, "bader_charges_e": {"C1": -0.19, "H2": 0.05, "H3": 0.03, "H4": 0.04, "N5": -1.56}, "work_function_eV": {"clean": 4.59, "with_it": 4.46}, "d_band_centre_of_the_bonded_atoms_when_clean_eV": 1.05, "largest_move_of_a_slab_atom_Å": 0.25, "wavenumbers_cm-1": "425i 109 154 228 271 466 498 590 679 991 1337 1388 2962 3092 3127", "structure_Å": "C1 0.00 0.00 2.13; H2 0.92 -0.09 2.71; H3 -0.55 0.92 2.33; H4 -0.60 -0.92 2.14; N5 1.44 0.05 0.53; Ti(s) -0.27 0.18 -0.28; Ti(s) 2.50 -1.08 -0.76; Si(s) 1.88 1.70 0.05"}}, "run_times": ["a search for a fragment's poses with the learned potential PET-MAD (69 atoms): 104 s on 16 vCPUs (AMD EPYC).", "a search for a step's saddles with the learned potential PET-MAD (69 atoms): 546 s on 16 vCPUs (Intel Xeon).", "rev-vdW-DF2 search for a saddle and its ends in our DFT code, with the learned potential PET-MAD choosing the steps, 2 runs (69 atoms): 520 to 749 s each on 16 vCPUs (AMD EPYC, Intel Xeon).", "rev-vdW-DF2 relaxation of a slab in our DFT code (64 atoms): 52 s on 16 vCPUs (Intel Xeon).", "rev-vdW-DF2 single point on a slab in our DFT code, with a search for lower electronic states, 3 runs (64 to 69 atoms): 60 to 227 s each on 16 vCPUs (AMD EPYC, Intel Xeon).", "r²SCAN+rVV10 single point on a slab in our DFT code, with a search for lower electronic states, 2 runs (64 to 69 atoms): 103 to 346 s each on 16 vCPUs (AMD EPYC, Intel Xeon).", "optB88-vdW single point on a slab in our DFT code, with a search for lower electronic states, 2 runs (64 to 69 atoms): 55 to 72 s each on 16 vCPUs (AMD EPYC, Intel Xeon).", "RPBE single point on a slab in our DFT code, with a search for lower electronic states, 2 runs (64 to 69 atoms): 32 to 54 s each on 16 vCPUs (AMD EPYC, Intel Xeon).", "searches for saddles and their ends with a learned potential, and not DFT (69 atoms): 37 s on one shared H100.", "rev-vdW-DF2 force constants of an adsorbate by finite differences in our DFT code (69 atoms): 387 s on 16 vCPUs (AMD EPYC)."]}